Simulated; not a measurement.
{"property": "hyperfine couplings of a paramagnetic defect, as ESR and ENDOR would see them", "host": "monoclinic ZrO₂", "formula": "ZrO2", "defect": "Sn on a site of Zr", "symbol": "Sn_Zr", "charge": -1, "spin_S": "1/2", "method": "Every coupling is calculated by DFT, and not measured, in the plane-wave PAW program VASP 6.6.1 (a patched build), with the tensors as in Szász, Hornos, Marsman and Gali (Phys. Rev. B 88, 075202). Each is under its method's name: the screened hybrid HSE06; DD-PBE0, an unscreened hybrid with a share of 1/ε∞ = 0.206 of exact exchange (with ε∞ from r²SCAN in our DFT code); the meta-GGA r²SCAN; or the GGA PBEsol. With less exact exchange a trapped carrier tends to spread further. The cell has 144 sites, on r²SCAN's lattice from our DFT code, with the Γ point alone, a cutoff of 400 eV and the PAW files O, Sn_d_GW and Zr_sv_GW. The starting structure and the spin came from an earlier search over sites, shapes and spins, in r²SCAN and HSE06 in our DFT code. HSE06 relaxed it at that spin, aiming at forces under 0.05 eV/Å. Each method was then made self-consistent at that one structure and spin, from HSE06's orbitals. The contact term includes VASP's perturbative term for the core's polarisation at O, which VASP finds with a GGA's potential in every method. It leaves out the frozen core's polarisation at Sn and Zr. The calculation is scalar-relativistic, with no spin–orbit coupling, and so has no g shift and no orbital term. It has no vibrations either. Nuclear spins, moments and abundances are from EasySpin's table, after Stone (IAEA INDC(NDS)-0658 and 0650).", "lab_check": "For nuclei other than transition-metal guests' own, the method passed its check against 73 measured couplings of 45 centres: HSE06's median error in a coupling's size was 7%, with 65 within 30%. DD-PBE0's was 7%, r²SCAN's 10% and PBEsol's 19%. HSE06's median error in 16 measured quadrupole couplings' sizes was 8%, and 58 of 71 centres had the point group of their source's model. Signs weren't checked, and many of the measured values were read from abstracts or from others' tables. Another 8 measured centres have no finished calculation.", "known_error": "In tests in HSE06 on a few centres, the largest coupling of the atom with the most spin changed by up to 7% in a cell twice as large (5 centres, in SiC, AlN, Si₃N₄ and HfO₂), by up to 3% with a higher cutoff and finer grids (9 centres), and by under 1% when relaxed further (10). In the first two of those tests, weaker couplings changed by up to 11% and 6%. All of those were at the Γ point. For five more centres in smaller cells of InGaZnO₄, In₂O₃ and ZnO, three of them at a mean-value point, the higher cutoff and finer grids changed none by over 4%. In narrower gaps the spin reaches further, and the errors are larger: for Se⁺ in Si, in PBEsol, 512 sites on a mesh changed the nearest Si's coupling by about 20%, and a weaker one by over a factor of two. Each PAW file was tested on a few small radicals or free ions, against all-electron X2C in PySCF in the same functional, with the coupling's operator by our own code. Each isotope below has VASP's error in a for the worst test with s-like spin, and for the worst with pure p or d spin, whose a comes from polarisation alone, where there was such a test. Those errors are percentages of the all-electron HSE06 value, and a positive one lies on the side away from zero. With p or d spin, much of r²SCAN's and PBEsol's difference from HSE06 in a is this error in the core's treatment, so b and the atoms' spins compare the functionals more fairly. The field gradients weren't tested in that way. Quadrupole couplings of B, Zn, Ga, Ge and In may be somewhat off. Searching 47 defects again, with three times the random moves, found a state that was over 0.1 eV lower at 5 of their 154 stable charges (3%), all in oxides.", "definitions": "Couplings are for H = S·A·I, with the state's whole spin S, and include the sign of the isotope's magnetic moment. The isotropic part a is the contact term. The axial part b is half of the dipolar principal value of largest size, so an axial tensor has a + 2b along its axis and a − b across it. At g = 2, 28.0 MHz splits a line by 1 mT. Vzz is the electric field gradient's principal value of largest size, and η is |Vxx − Vyy|/|Vzz|. In the methods other than HSE06, b and Vzz are from the principal values whose axes lie nearest to HSE06's. An atom's spin is the net spin, in electrons, of all the space that is nearer to it than to any other atom, so a vacancy's is shared among its neighbours. The parts by angular momentum are those within its PAW sphere, which misses much of a diffuse orbital and can take in some of a neighbour's. Places are in Å from the defect's middle. They and the axes are in the Cartesian frame of the primitive cell below. A small v is a vacancy.", "notes": ["In the search this charge was never the lowest, at any Fermi level in the gap, so it would be seen only out of equilibrium, as after light or irradiation.", "A small a of Zr is rough, and wasn't used in finding the point group. The couplings were calculated with VASP's fine grid doubled. "], "structure_in_HSE06": {"in_words": "One Sn lies on a 7-fold site of Zr, with 7 O at 2.07 to 2.53 Å.", "atoms_as_element_x_y_z_spin": ["Sn 0.00 0.00 0.00 0.40", "O -1.73 1.10 -0.29 0.06", "O -1.11 -1.59 0.81 0.07", "O -0.70 -0.72 -1.90 0.04", "O 0.82 1.53 1.54 0.09", "O 1.73 -1.21 -1.00 0.06", "O 1.26 1.60 -1.21 0.05", "O 1.31 -1.17 1.81 0.05"]}, "spin_on_all_atoms_by_element": {"HSE06": {"O": 0.49, "Sn": 0.4, "Zr": 0.12}, "DD-PBE0": {"O": 0.49, "Sn": 0.39, "Zr": 0.12}, "r²SCAN": {"O": 0.48, "Sn": 0.38, "Zr": 0.14}, "PBEsol": {"O": 0.5, "Sn": 0.34, "Zr": 0.16}}, "isotopes": {"¹¹⁹Sn": {"I": "1/2", "γ/2π_MHz/T": -15.966, "natural_abundance_percent": 8.59, "tests_on_radicals": {"with s-like spin": {"all_electron_a_in_HSE06_MHz": -4108, "VASP's_error_percent": {"HSE06": -2, "r²SCAN": -3, "PBEsol": 4}}, "with pure p spin": {"all_electron_a_in_HSE06_MHz": -1134, "VASP's_error_percent": {"HSE06": -9, "r²SCAN": -22, "PBEsol": 8}}, "VASP's_error_in_b_in_HSE06_percent": 0}}, "¹⁷O": {"I": "5/2", "γ/2π_MHz/T": -5.774, "Q_barn": -0.0256, "natural_abundance_percent": 0.038, "tests_on_radicals": {"with s-like spin": {"all_electron_a_in_HSE06_MHz": -275, "VASP's_error_percent": {"HSE06": 3, "r²SCAN": 15, "PBEsol": 6}}, "with pure p spin": {"all_electron_a_in_HSE06_MHz": -58.8, "VASP's_error_percent": {"HSE06": 5, "r²SCAN": 69, "PBEsol": 19}}, "VASP's_error_in_b_in_HSE06_percent": 2}}, "⁹¹Zr": {"I": "5/2", "γ/2π_MHz/T": -3.975, "Q_barn": -0.176, "natural_abundance_percent": 11.22, "tests_on_radicals": {"with pure d spin": {"all_electron_a_in_HSE06_MHz": 241, "VASP's_error_percent": {"HSE06": 16, "r²SCAN": 58}}, "with s-like spin": {"all_electron_a_in_HSE06_MHz": -255, "VASP's_error_percent": {"HSE06": -12, "r²SCAN": -9, "PBEsol": -10}}, "VASP's_error_in_b_in_HSE06_percent": 0}}}, "about_the_shells": "No symmetry was imposed on the runs. The approximate point group has those of the crystal's operations that keep the nearby atoms within 0.07 Å (0.2 Å in a flexible network, if its bonds match), and the main spins and their couplings within 15%, in HSE06 or on a mesh if one was run. Spins and tensors are averaged over it, since the supercell and its k-point often have less symmetry than the defect. Where they split like nuclei by more than that, the group found is too low. A shell is the nuclei of one element that lie about as far from the defect's middle and whose principal values match within about 5% of the largest, by symmetry or by chance. Its values are their mean, and its place, neighbours and axis are those of one of them. Only the defect's own atoms, those with the most spin and the most strongly coupled are given, and none that lies nearly as close to the defect's image in the next cell. The values are for one frozen structure, whose spin can be gathered on fewer atoms than ESR finds. A real centre that hops or tunnels between like distortions shows their average, and one on another of the host's sites may differ.", "approximate_point_group": "C1", "shells": [{"nucleus": "¹¹⁹Sn", "count": 1, "role": "the defect's own and the one with the most spin in HSE06", "place_Å": "0.00 0.00 0.00", "neighbours": "6 O at 2.07 to 2.37 Å", "spin_on_each_atom": {"HSE06": 0.399, "DD-PBE0": 0.39, "r²SCAN": 0.376, "PBEsol": 0.335}, "spin_in_its_sphere_in_HSE06": {"s": 0.515, "p": 0.04, "d": -0.003, "f": 0.002}, "isotropic_a_MHz": {"HSE06": -24900, "DD-PBE0": -24499, "r²SCAN": -25424, "PBEsol": -21472}, "axial_b_MHz": {"HSE06": -65.7, "DD-PBE0": -63.3, "r²SCAN": -61.0, "PBEsol": -50.2}, "principal_values_in_HSE06_MHz": [-25031, -24839, -24830]}, {"nucleus": "¹⁷O", "count": 1, "place_Å": "0.82 1.53 1.54", "from_the_nearest_atom_with_the_most_spin_Å": 2.32, "neighbours": "3 Zr at 2.13 to 2.21 Å and 1 Sn at 2.32 Å", "spin_on_each_atom": {"HSE06": 0.09, "DD-PBE0": 0.089, "r²SCAN": 0.086, "PBEsol": 0.084}, "spin_in_its_sphere_in_HSE06": {"s": 0.011, "p": 0.055}, "isotropic_a_MHz": {"HSE06": -101, "DD-PBE0": -98.4, "r²SCAN": -97.9, "PBEsol": -81.2}, "core's_part_of_a_in_HSE06_MHz": 7.83, "axial_b_MHz": {"HSE06": -11.1, "DD-PBE0": -11.1, "r²SCAN": -10.7, "PBEsol": -10.1}, "principal_values_in_HSE06_MHz": [-123, -90.2, -89.8], "axis_of_b_in_HSE06": "0.35 0.66 0.66", "quadrupole_coupling_eQVzz/h_MHz": {"HSE06": -1.03, "DD-PBE0": -1.05, "r²SCAN": -1.11, "PBEsol": -1.26}, "η_in_HSE06": 0.49}, {"nucleus": "¹⁷O", "count": 1, "place_Å": "-1.11 -1.59 0.81", "from_the_nearest_atom_with_the_most_spin_Å": 2.1, "neighbours": "2 Zr at 2.03 to 2.12 Å and 1 Sn at 2.10 Å", "spin_on_each_atom": {"HSE06": 0.065, "DD-PBE0": 0.066, "r²SCAN": 0.062, "PBEsol": 0.063}, "spin_in_its_sphere_in_HSE06": {"s": 0.009, "p": 0.046}, "isotropic_a_MHz": {"HSE06": -75.6, "DD-PBE0": -74.1, "r²SCAN": -72.8, "PBEsol": -63.6}, "core's_part_of_a_in_HSE06_MHz": 6.68, "axial_b_MHz": {"HSE06": -9.44, "DD-PBE0": -9.43, "r²SCAN": -8.86, "PBEsol": -8.54}, "principal_values_in_HSE06_MHz": [-94.5, -66.5, -65.9], "axis_of_b_in_HSE06": "0.53 0.80 -0.30", "quadrupole_coupling_eQVzz/h_MHz": {"HSE06": -2.86, "DD-PBE0": -2.85, "r²SCAN": -2.79, "PBEsol": -2.87}, "η_in_HSE06": 0.35}, {"nucleus": "¹⁷O", "count": 1, "place_Å": "-1.73 1.10 -0.29", "from_the_nearest_atom_with_the_most_spin_Å": 2.07, "neighbours": "2 Zr at 2.01 to 2.12 Å and 1 Sn at 2.07 Å", "spin_on_each_atom": {"HSE06": 0.061, "DD-PBE0": 0.062, "r²SCAN": 0.06, "PBEsol": 0.062}, "spin_in_its_sphere_in_HSE06": {"s": 0.007, "p": 0.045}, "isotropic_a_MHz": {"HSE06": -63.7, "DD-PBE0": -62.7, "r²SCAN": -61.8, "PBEsol": -55.0}, "core's_part_of_a_in_HSE06_MHz": 6.8, "axial_b_MHz": {"HSE06": -9.29, "DD-PBE0": -9.34, "r²SCAN": -8.96, "PBEsol": -8.86}, "principal_values_in_HSE06_MHz": [-82.3, -54.5, -54.4], "axis_of_b_in_HSE06": "0.89 -0.35 0.31", "quadrupole_coupling_eQVzz/h_MHz": {"HSE06": -2.12, "DD-PBE0": -2.1, "r²SCAN": -2.01, "PBEsol": -2.08}, "η_in_HSE06": 0.43}, {"nucleus": "¹⁷O", "count": 1, "place_Å": "1.26 1.60 -1.21", "from_the_nearest_atom_with_the_most_spin_Å": 2.37, "neighbours": "3 Zr at 2.11 to 2.23 Å and 1 Sn at 2.37 Å", "spin_on_each_atom": {"HSE06": 0.05, "DD-PBE0": 0.05, "r²SCAN": 0.047, "PBEsol": 0.047}, "spin_in_its_sphere_in_HSE06": {"s": 0.006, "p": 0.024}, "isotropic_a_MHz": {"HSE06": -54.8, "DD-PBE0": -53.5, "r²SCAN": -52.4, "PBEsol": -44.3}, "core's_part_of_a_in_HSE06_MHz": 3.11, "axial_b_MHz": {"HSE06": -5.06, "DD-PBE0": -5.06, "r²SCAN": -4.67, "PBEsol": -4.52}, "principal_values_in_HSE06_MHz": [-64.9, -49.8, -49.6], "axis_of_b_in_HSE06": "0.46 0.71 -0.53", "quadrupole_coupling_eQVzz/h_MHz": {"HSE06": -1.56, "DD-PBE0": -1.58, "r²SCAN": -1.68, "PBEsol": -1.73}, "η_in_HSE06": 0.21}, {"nucleus": "¹⁷O", "count": 1, "place_Å": "1.73 -1.21 -1.00", "from_the_nearest_atom_with_the_most_spin_Å": 2.34, "neighbours": "3 Zr at 2.13 to 2.23 Å and 1 Sn at 2.34 Å", "spin_on_each_atom": {"HSE06": 0.061, "DD-PBE0": 0.061, "r²SCAN": 0.057, "PBEsol": 0.057}, "spin_in_its_sphere_in_HSE06": {"s": 0.006, "p": 0.034}, "isotropic_a_MHz": {"HSE06": -50.2, "DD-PBE0": -48.7, "r²SCAN": -48.8, "PBEsol": -38.6}, "core's_part_of_a_in_HSE06_MHz": 5.06, "axial_b_MHz": {"HSE06": -7.16, "DD-PBE0": -7.11, "r²SCAN": -6.54, "PBEsol": -6.17}, "principal_values_in_HSE06_MHz": [-64.6, -43.2, -43.0], "axis_of_b_in_HSE06": "-0.57 0.56 0.60", "quadrupole_coupling_eQVzz/h_MHz": {"HSE06": -1.02, "DD-PBE0": -1.06, "r²SCAN": -1.2, "PBEsol": -1.24}, "η_in_HSE06": 0.36}, {"nucleus": "¹⁷O", "count": 1, "place_Å": "1.31 -1.17 1.81", "from_the_nearest_atom_with_the_most_spin_Å": 2.53, "neighbours": "3 Zr at 2.12 to 2.21 Å", "spin_on_each_atom": {"HSE06": 0.045, "DD-PBE0": 0.045, "r²SCAN": 0.043, "PBEsol": 0.043}, "spin_in_its_sphere_in_HSE06": {"s": 0.004, "p": 0.024}, "isotropic_a_MHz": {"HSE06": -31.8, "DD-PBE0": -30.7, "r²SCAN": -31.9, "PBEsol": -23.6}, "core's_part_of_a_in_HSE06_MHz": 3.78, "axial_b_MHz": {"HSE06": -5.34, "DD-PBE0": -5.34, "r²SCAN": -5.14, "PBEsol": -4.96}, "principal_values_in_HSE06_MHz": [-42.5, -26.5, -26.4], "axis_of_b_in_HSE06": "0.36 -0.50 0.79", "quadrupole_coupling_eQVzz/h_MHz": {"HSE06": 0.95, "DD-PBE0": 0.9, "r²SCAN": 0.82, "PBEsol": 0.65}, "η_in_HSE06": 0.79}, {"nucleus": "⁹¹Zr", "count": 1, "place_Å": "2.76 0.40 -2.15", "from_the_nearest_atom_with_the_most_spin_Å": 3.52, "neighbours": "7 O at 2.07 to 2.27 Å", "spin_on_each_atom": {"HSE06": 0.013, "DD-PBE0": 0.014, "r²SCAN": 0.017, "PBEsol": 0.019}, "spin_in_its_sphere_in_HSE06": {"s": 0.001, "d": 0.01}, "isotropic_a_MHz": {"HSE06": 4.02, "DD-PBE0": 4.34, "r²SCAN": 4.5, "PBEsol": 5.05}, "axial_b_MHz": {"HSE06": 0.32, "DD-PBE0": 0.34, "r²SCAN": 0.39, "PBEsol": 0.57}, "principal_values_in_HSE06_MHz": [4.66, 3.96, 3.44], "quadrupole_coupling_eQVzz/h_MHz": {"HSE06": -20.9, "DD-PBE0": -20.9, "r²SCAN": -21.0, "PBEsol": -20.8}, "η_in_HSE06": 0.54}], "agreement_between_methods": {"about": "Each is against HSE06. The overlap is 1 − Σ|s − s′|/Σ(|s| + |s′|) over all atoms, and is 1 where their spins are the same. The counts and the mean are over the shells above that have a principal value of 5 MHz or more in HSE06, and the mean is of the changes' sizes, in the principal value whose axis lies nearest to that of HSE06's largest. DD-PBE0 has nearly HSE06's share of exact exchange in this host, so their agreement is little test.", "DD-PBE0": {"overlap_of_the_atoms'_spins": 0.99, "shells_with_the_same_sign_of_a": "7 of 7", "same_strongest_shell": true, "mean_change_in_the_largest_principal_value_percent": 2}, "r²SCAN": {"overlap_of_the_atoms'_spins": 0.96, "shells_with_the_same_sign_of_a": "7 of 7", "same_strongest_shell": true, "mean_change_in_the_largest_principal_value_percent": 3}, "PBEsol": {"overlap_of_the_atoms'_spins": 0.92, "shells_with_the_same_sign_of_a": "7 of 7", "same_strongest_shell": true, "mean_change_in_the_largest_principal_value_percent": 17}}, "host_crystal": {"space_group": "P2_1/c", "primitive_cell_Å": ["5.1534 0.0000 -0.0098", "0.0000 5.2249 0.0000", "-0.8617 0.0000 5.2606"], "supercell_matrix": [[-1, -2, -1], [1, -2, 1], [-2, 1, 1]], "nearest_image_Å": 12.5}, "run_times": ["a rough start in PBEsol or PBEsol+U, an HSE06 relaxation, and the couplings in HSE06 and then in the three other methods, in VASP (144 atoms): 7,559 s on 16 vCPUs (AMD EPYC)."]}